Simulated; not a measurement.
{"formula": "Ca3PtAg2", "space_group": "Cmmm", "property": "Bader charges", "method": {"name": "r²SCAN, with Bader's analysis of the density", "program": "our DFT code", "known_error": "In our tests on over 100 crystals, our DFT code's and VASP's mean charges of an element differed by 0.01 e in the median, and by about 0.3 e at most, in perchlorates, where our DFT code's match a calculation with all the electrons."}, "notes": ["Sites are numbered by element in the order of the structure's list, and are given only where an element's atoms differ by 0.05 e or more.", "A Bader charge is not an oxidation state: in a salt it's usually smaller, and in an alloy it also counts how the atoms share the space.", "Our own script averages the atoms' charges, and gives any maximum of the density on a bond between two like atoms of a non-metal or metalloid to those atoms.", "Electrons between the atoms, as in an electride, count as an atom's unless the density has a maximum there.", "The values leave out spin–orbit coupling."], "structure": {"cell": {"a": 5.064, "b": 15.224, "c": 7.303}, "sites": [["Ca", "4k", 0, 0, 0.2399], ["Ca", "8n", 0, 0.3279, 0.2321], ["Pt", "4i", 0, 0.1597, 0], ["Ag", "2b", 0.5, 0, 0], ["Ag", "2c", 0.5, 0, 0.5], ["Ag", "4j", 0, 0.1657, 0.5]], "relaxed_in": "r²SCAN", "starting_structure": "a calculated one from the Alexandria database"}, "values": {"mean_charges_e": {"Ca": 1.35, "Pt": -1.82, "Ag": -1.11}, "charges_of_unlike_sites_e": {"Ag1": -1.02, "Ag2": -1.19, "Ag3": -1.12}, "mean_basin_volumes_Å3": {"Ca": 14.2, "Pt": 34.3, "Ag": 32.0}}, "ground_state": {"method": "r²SCAN", "program": "our DFT code", "energy_above_hull_meV_per_atom": 30, "magnetic_order": "none"}, "run_times": {"this_property": ["Our DFT code, r²SCAN single point with Bader charges (12 atoms, 320 k-points): 13 s on 16 vCPUs (AMD EPYC)."]}}